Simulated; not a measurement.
{"formula": "BaAl(BO3)F2", "space_group": "P-62c", "property": "electronic permittivity and Born charges", "method": {"name": "HSE06 perturbation theory, with the ions held, on the structure from r²SCAN", "program": "dft", "known_error": "In our tests of HSE06 on 19 crystals without moments, the electronic permittivity was typically 2% from the measured one, and at worst 35% too low."}, "notes": ["The indices and the reflectance, at normal incidence, hold well below the gap and above the vibrations, and the polarisability is by Clausius and Mossotti's relation. A single permittivity is a mean over directions, and the single index and the reflectance follow from the mean electronic permittivity. The principal indices are listed lowest first, and the birefringence is their spread.", "Tensors have x along a and y in the plane of a and b, and a Born tensor is that of the atom at its site's listed position, with a row for each direction of the field.", "The structure's stability wasn't tested in HSE06.", "The remaining notes are on the crystal's structure and ground state.", "The gap in r²SCAN is typically 20 to 30% too narrow, by our tests."], "values": {"electronic_permittivity": 2.6, "refractive_index": 1.61, "principal_refractive_indices": [1.589, 1.627, 1.627], "birefringence": 0.038, "reflectance_below_the_gap": 0.055, "electronic_polarisability_Å3_per_formula_unit": 8.06, "electronic_permittivity_tensor": [[2.65, 0, 0], [0, 2.65, 0], [0, 0, 2.52]], "born_charges_e": [{"site": "Ba", "mean": 2.71, "tensor": [[2.65, 0, 0], [0, 2.65, 0], [0, 0, 2.81]]}, {"site": "Al", "mean": 2.86, "tensor": [[2.87, 0.14, 0], [-0.14, 2.87, 0], [0, 0, 2.84]]}, {"site": "B", "mean": 2.13, "tensor": [[2.78, -0.03, 0], [0.03, 2.78, 0], [0, 0, 0.81]]}, {"site": "O", "mean": -1.74, "tensor": [[-1.63, -0.32, 0], [-0.31, -2.36, 0], [0, 0, -1.24]]}, {"site": "F", "mean": -1.23, "tensor": [[-1.16, -0.03, 0], [0.03, -1.16, 0], [0, 0, -1.37]]}]}, "structure": {"cell": {"a": 4.887, "c": 9.372}, "sites": [["Ba", "2a", 0, 0, 0], ["Al", "2c", "1/3", "2/3", 0.25], ["B", "2d", "2/3", "1/3", 0.25], ["O", "6h", 0.3829, 0.0555, 0.25], ["F", "4f", "1/3", "2/3", 0.0538]], "relaxed_in": "r²SCAN", "starting_structure": "a measured one from the Crystallography Open Database"}, "ground_state": {"method": "r²SCAN", "program": "dft", "energy_above_hull_meV_per_atom": 0, "magnetic_order": "none"}, "notes_on_the_results": {"notes": ["The remaining notes are on the crystal's structure and ground state.", "The crystal's relaxation began in space group P-6 with 16 atoms in the primitive cell, and ended within 0.03 Å of the higher symmetry of space group P-62c."]}, "run_times": {"this_property": ["HSE06 single point (16 atoms, 18 k-points): 15 s on 16 vCPUs (AMD EPYC).", "HSE06 DFPT permittivity and Born charges with their ground state (16 atoms, 18 k-points): 70 s on 16 vCPUs (AMD EPYC).", "Together these used 23 vCPU-minutes."]}}